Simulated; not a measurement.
{"formula": "Mg4VO5", "space_group": "I4/m", "property": "quasiparticle band gap", "method": {"name": "G₀W₀ from r²SCAN, without phonons or spin–orbit coupling, but for the values that name the coupling", "program": "VASP 6.6.1", "known_error": "In our tests on 16 magnetic insulators of 3d metals, G₀W₀ from r²SCAN missed the measured gap, mostly an optical one, by 0.35 eV on average and by 1.1 at worst, and was usually too narrow."}, "notes": ["The d orbitals of V are filled as in the ground state, but neither r²SCAN nor G₀W₀ has a U.", "Whether the gap is direct is judged in the zone of the magnetic cell, which is 4 times as large as the crystal's primitive cell and folds its bands.", "Excitations within a partly filled d shell can absorb light far below this gap.", "VASP gives the quasiparticle levels, in the ground state's magnetic order, and our own scripts extrapolate them in k-points and basis and interpolate them between k-points.", "The remaining notes are on the crystal's structure and ground state.", "A non-collinear magnetic order, of which none was calculated, may be lower.", "r²SCAN+U can choose the wrong magnetic order, or give one to a crystal that really has none."], "caution": "Some of these results are doubtful; see the notes after them.", "structure": {"cell": {"a": 6.692, "c": 4.237}, "sites": [["Mg", "8h", 0.1995, 0.3988, 0], ["V", "2a", 0, 0, 0], ["O", "2b", 0, 0, 0.5], ["O", "8h", 0.1035, 0.6944, 0]], "relaxed_in": "r²SCAN+U (U = 1 eV on V)", "starting_structure": "a calculated one from the Alexandria database"}, "values": {"band_gap_eV": 3.58, "gap_type": "direct, or nearly so", "least_direct_gap_eV": 3.58, "numerical_error_eV": 0.17, "band_gap_with_spin_orbit_eV": 3.56, "band_gap_in_r²SCAN_eV": 2.04, "quasiparticle_weight_at_valence_top": 0.75, "quasiparticle_weight_at_conduction_bottom": 0.84}, "ground_state": {"method": "r²SCAN+U", "program": "our DFT code", "energy_above_hull_meV_per_atom": 12, "band_gap_eV": 2.55, "magnetic_order": "antiferromagnetic"}, "notes_on_the_results": {"notes": ["Other k-points, in another valley or along a flat band, lie so near an edge in energy that whether the gap is direct is too close to tell.", "By their charge within the atoms' spheres, the states at the top are 75% V d, and those at the bottom 24% O s. At the bottom, most of the charge lies between the spheres. At the k-points that were calculated, the lowest empty level with 35% or more of its charge in d orbitals lies 1.60 eV above the bottom. It has 62% in them, with most on V. In r²SCAN that margin is 1.09 eV. In these runs r²SCAN's own gap is 2.04 eV. The electrons' permittivity ε∞, in the RPA on r²SCAN's orbitals, is 3.3 on the finest mesh. The quasiparticles' weights Z are 0.75 at the top and 0.84 at the bottom.", "Convergence: meshes of 4 and 8 k-points, with the screening and the empty bands cut off at 100 eV, put the two edge states 3.24 eV apart. Extrapolating the mesh changes that by 0.00 eV, and extrapolating the basis by +0.35 eV. These steps are numerical, and only their sum is G₀W₀'s gap. The basis's effect was found on a coarse mesh, in the chemical cell with parallel spins, with cutoffs of up to 400 eV, and carried to these states by a fit on their orbitals. The gap's numerical error is about ±0.17 eV, mostly from the basis.", "With spin–orbit coupling and the spins along c, the gap is 3.56 eV and the lowest empty d level lies 1.60 eV above the bottom. The shifts are those of like states in self-consistent r²SCAN+U, at the edges' k-points and others near them in energy. That run has a U of 4 eV, starts from the collinear filling of the d orbitals, and tries no other.", "The remaining notes are on the crystal's structure and ground state.", "The lowest calculated mixture of competing phases rests on the fitted energy of V, with which that metal's compounds are usually off by 0.1 eV for each of its atoms, and seldom by over 0.3. Alloys and other metal-rich compounds of V are left out in r²SCAN+U, and one of them might lower the mixture."]}, "run_times": {"this_property": ["VASP, G₀W₀@r²SCAN quasiparticle energies with ground states in r²SCAN+U and r²SCAN, 4 runs (spin-polarised): from 93 s (10 atoms, 3 k-points, 256 bands, 100 eV screening cutoff) to 47 min (40 atoms, 4 k-points, 1,024 bands, 100 eV screening cutoff) on 16 vCPUs, summing to 68 min.", "VASP, G₀W₀@r²SCAN quasiparticle energies with ground states in r²SCAN+U and r²SCAN (40 atoms, 2×2×2 k-mesh, 1,024 bands, 100 eV screening cutoff, spin-polarised): 45 min on 32 vCPUs (AMD EPYC).", "VASP, r²SCAN+U band energies with and without spin–orbit coupling, including ground states in r²SCAN+U and r²SCAN (40 atoms, 1 k-point, spin-polarised): 39 min on 16 vCPUs (Intel Xeon).", "Together these used 53 vCPU-hours."]}}